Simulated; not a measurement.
{"formula": "Ba6PdAs2", "space_group": "C2/m", "property": "orbital make-up of the electronic states", "method": {"name": "r²SCAN+rVV10, with Löwdin's projections of the states", "program": "our DFT code", "known_error": "In our tests on 61 crystals, our DFT code and VASP agreed within 0.05 eV on a centre and 1 point on a share nine times in ten, but another choice of orbitals often changes a share by 10 to 60% of itself, and typically moves a centre by 0.1 eV, or by 0.3 for an early metal's d and 0.7 for a metal's p."}, "notes": ["Our DFT code projects the states on free atoms' orbitals, made orthogonal by Löwdin's method, and our own script averages over energy, so counts and shares are approximate."], "caution": "Some of these results are doubtful; see the notes after them.", "values": {"filled_shells": null, "shares_at_the_fermi_level_percent": null}, "structure": {"cell": {"a": 20.603, "b": 4.694, "c": 9.373, "beta": 103.09}, "sites": [["Ba", "4i", 0.1579, 0, 0.0917], ["Ba", "4i", 0.1717, 0, 0.5719], ["Ba", "4i", 0.4924, 0, 0.7621], ["Pd", "2a", 0, 0, 0], ["As", "4i", 0.333, 0, 0.6692]], "relaxed_in": "r²SCAN+rVV10", "starting_structure": "a calculated one from the Alexandria database"}, "ground_state": {"method": "r²SCAN+rVV10", "program": "our DFT code", "energy_above_hull_meV_per_atom": 69, "magnetic_order": "ferromagnetic", "kind_of_order_is_decided_in_this_method": false}, "notes_on_the_results": {"notes": ["A run for this analysis departs from the ground state's: a moment differs by 0.94 μB. So one of the two isn't converged, or they are in different states. For that reason its figures, which follow, don't count as the crystal's values. Filled states per atom, of the shells that this analysis covers, with their centre, and in brackets their mean energies around the 10% and the 90% mark: Ba 5p, 6.0 electrons at −14.31 eV (−14.56 to −14.16); Pd 4d, 9.7 electrons at −2.97 eV (−3.09 to −2.85); As 4s, 1.8 electrons at −9.73 eV (−11.11 to −9.33); As 4p, 5.0 electrons at −1.85 eV (−2.61 to −1.33). Energies are from the Fermi level, and states are counted down to −12 eV, or −17 for Ba 5p, As 4s and As 4p. A shell may have gaps between its marks, and a little weight in a distant band can pull either one far out.", "A run for this analysis departs from the ground state's: a moment differs by 0.94 μB. So one of the two isn't converged, or they are in different states. For that reason its figures, which follow, don't count as the crystal's values. States at the Fermi level, per eV and per atom of each element: Ba 5d 0.463, Pd 4d 0.025, As 4s 0.013 and As 4p 0.204. So the states there are 57% Ba 5d, 1% Pd 4d, 1% As 4s, 8% As 4p and 33% in other orbitals. The d shell of Ba is wide enough to take in part of its neighbours' states, so its share can be too high. All the states, of both spins, per eV and atom: 0.539 at the Fermi level. Below it they average 0.597 over 0.3 eV and 0.313 over 1.5 eV, and above it 0.694 and 1.142. Within 1.5 eV of the Fermi level, and averaged over about 0.1 eV, that density is highest (1.53) at the upper end of that range. Unaveraged, it is under 0.002, as in a gap or a very light band, from about −1.43 to −1.13 eV.", "The remaining notes are on the crystal's structure and ground state.", "The magnetic order is undecided, since a rougher run with opposed spins, which are slight within the atomic spheres, ended near or below parallel spins and wasn't followed up. DFT often gives a metal weak moments that the real one lacks, so this one's may not be real."]}, "run_times": {"this_property": ["Our DFT code, r²SCAN+rVV10 single point with density of states, 8 runs (9 atoms, 1,800-point k-mesh for the density of states, spin-polarised): from 9.3 min (256 k-points) to 25 min (864 k-points) on 16 vCPUs (AMD EPYC), summing to 2.2 h.", "Of these, the runs added for the analysis of the shells (methods run: r²SCAN+rVV10) used 17 vCPU-hours.", "Of these, the runs added for the analysis of the Fermi level (methods run: r²SCAN+rVV10) used 18 vCPU-hours.", "A calculation may also rest on runs that weren't added for it."]}}